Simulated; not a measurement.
{"formula": "Sr2RuTaO6", "space_group": "C2/m", "property": "Mössbauer parameters", "of": {"nucleus": "99Ru"}, "method": {"name": "r²SCAN", "program": "dft", "known_error": "In our tests its isomer shifts missed 11 measured ones by 0.06 mm/s on average, of a range of 1.9."}, "notes": ["The parameters are for atoms at rest. Velocities are for the γ ray of 89.4 keV. The coupling is eQVzz, for the excited level's tabulated quadrupole moment Q of +231 mb (Stone, IAEA, INDC(NDS)-0833, 2021).", "The hyperfine field rests on the calculated magnetic order, leaves out its orbital and dipolar parts, which can be as large, and isn't given as a value. In our tests on two oxides, with parallel spins, it was 0.9 and 2.9 times the measured one.", "The isomer shift is against Ru metal, from the density at the nucleus by a straight line that is fitted to the measured shifts of 11 sites. Four of those are complex ions, which we calculated in salts of our own choice. We haven't compared this nucleus's calculated couplings with measured ones.", "Spin–orbit coupling is left out, which can move the gradients at and beside Ta. In our tests it moved some heavy elements' by next to nothing, and Bi's in Bi₂Se₃ by over half.", "The gradients are those of the magnetic state, whose order, uneven filling of the orbitals or slight distortion can give a site a gradient or an asymmetry that the structure's symmetry forbids.", "The gradient at Ru depends on how its open d shell is filled, which spin–orbit coupling, left out here, can change. In our tests on four salts of Fe with nearly degenerate d orbitals, the splittings were mostly 1.6 to 3 times too large.", "The remaining notes are on the crystal's structure and ground state.", "Without a U, r²SCAN can turn an insulating oxide or halide with moments into a metal.", "The magnetic orders were compared without spin–orbit coupling, which is strong on Ru, and can change which is lowest.", "r²SCAN can give a metal moments that are too large, or that the real one lacks, and can choose the wrong order."], "structure": {"cell": {"a": 9.75, "b": 5.601, "c": 5.684, "beta": 125.83}, "sites": [["Sr", "4i", 0.252, 0, 0.7495], ["Ru", "2a", 0, 0, 0], ["Ta", "2d", 0, 0.5, 0.5], ["O", "4i", 0.2524, 0, 0.203], ["O", "8j", 0.0255, 0.2526, 0.2803]], "relaxed_in": "r²SCAN", "starting_structure": "a calculated one, made by putting other elements into a structure from the Materials Project or the Crystallography Open Database and relaxing it with the learned potential PET-OMat"}, "values": {"sites": {"Ru": {"isomer_shift_mm_per_s": -0.56, "quadrupole_coupling_mm_per_s": -0.68, "Vzz_1e21_V_per_m2": -8.78, "asymmetry": 0.4, "Vzz_axis": "along b", "contact_hyperfine_field_T": null}}}, "ground_state": {"method": "r²SCAN", "program": "dft", "energy_above_hull_meV_per_atom": 15, "magnetic_order": "ferromagnetic"}, "notes_on_the_results": {"notes": ["At Ru the calculation gives a contact hyperfine field of −16.9 T, counted as positive along the crystal's net spin moment.", "By Löwdin's projections, Ru's d orbitals hold 6.48 electrons, and dxy + dx²−y² − (dxz + dyz)/2 − dz² is −0.30, with z along the axis of Vzz. These counts move charge from anions to cations, so they compare only between sites with like neighbours, and to about 0.03 electron. A positive imbalance makes Vzz more positive, but uneven p orbitals, which aren't counted, often outweigh it."]}, "run_times": {"this_property": ["r²SCAN single point with electric field gradients, 2 runs (10 atoms, spin-polarised): 76 s (1,584 k-points) and 2.5 min (15×15×15 k-mesh) on 16 vCPUs (AMD EPYC).", "r²SCAN single point (10 atoms, 800 k-points, spin-polarised): 53 s on 16 vCPUs (AMD EPYC).", "Together these used 74 vCPU-minutes."]}}